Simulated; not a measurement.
{"formula": "V5Mn4Co", "space_group": "P4/mmm", "property": "magnetic moments under pressure", "method": {"name": "r²SCAN, from cells of slightly less and more volume with the shape and atoms relaxed, at 0 K", "program": "dft", "known_error": "In our tests of r²SCAN on three strongly magnetic metals, the net moment's fall with pressure was within 12% of the measured one in two of them, but three times too small in YFe₂, and in 29 crystals whose d ln m/d ln V was 1 or more, another meta-GGA found no magnetic order in half, and typically differed by a factor of two in the rest."}, "notes": ["r²SCAN can give V, Cr or Mn moments that are too large, or that the real metal lacks, and may then make it far too soft. In one test, on ten metals in which a third or more of the atoms were of those elements and had at least 1 μB, three bulk moduli were 24 to 43% below the measured ones, and the rest within 18%.", "The remaining notes are on the crystal's structure and ground state.", "r²SCAN puts the magnetic metals Cr, Fe and Co too low in energy beside many of their compounds, so one that has been made can seem unstable, most of all where that element is among its competing phases.", "r²SCAN can give a metal moments that are too large, or that the real one lacks, and can choose the wrong order.", "r²SCAN's large moments on V made several metals' volumes over 5% too large in our tests."], "values": {"log_moment_slope_with_log_volume": 2.16, "hydrostatic_bulk_modulus_GPa": 104}, "structure": {"cell": {"a": 2.966, "c": 14.626}, "sites": [["V", "1a", 0, 0, 0], ["V", "2g", 0, 0, 0.2031], ["V", "2g", 0, 0, 0.4049], ["Mn", "2h", 0.5, 0.5, 0.1013], ["Mn", "2h", 0.5, 0.5, 0.303], ["Co", "1d", 0.5, 0.5, 0.5]], "relaxed_in": "r²SCAN", "starting_structure": "a calculated one from the Alexandria database"}, "ground_state": {"method": "r²SCAN", "program": "dft", "energy_above_hull_meV_per_atom": 36, "magnetic_order": "ferrimagnetic"}, "notes_on_the_results": {"notes": ["With 2% less and more volume (steps of 0.02 in ln V), and the shape and atoms relaxed, in the same magnetic order, the pressure changes by +2.12 and −2.04 GPa, which is a bulk modulus of 104 GPa. Each 1% of volume changes a by 0.36% and c by 0.28%.", "The integral of the spin density's size, which is 2.20 μB per atom, changes by −4.59% when squeezed and by +4.06% when stretched, so d ln m/d ln V is 2.16. The net moment changes by +0.085 and −0.076 μB per formula unit."]}, "run_times": {"this_property": ["r²SCAN relaxation in a fixed cell, 5 runs (10 atoms, 676 k-points, spin-polarised): from 13 s (1 step) to 37 s (3 steps) on 16 vCPUs, summing to 2.0 min."]}}